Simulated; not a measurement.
{"formula": "Lu3IrO7", "space_group": "P2_1/m", "property": "band gap", "method": {"name": "HSE06, without phonons or spin–orbit coupling", "program": "The DFT code (and the DFT code for the ground state's spin–orbit coupling)", "known_error": "In our one test on a magnet of a 4d or 5d metal HSE06's gap was about 2 eV wider than the measured one, and in 44 magnetic insulators of 3d metals it missed by 0.7 eV on average."}, "notes": ["Whether the gap is direct is judged in the zone of the magnetic cell, which is twice as large as the crystal's primitive cell and folds its bands.", "HSE06 with spin–orbit coupling isn't set up here for magnets.", "Spin–orbit coupling, which is left out, may change this gap.", "An atomic sphere holds only a third to three quarters of a 4d or 5d ion's spin.", "The remaining notes are on the crystal's structure and ground state.", "The ground state's two gaps alone don't show whether spin–orbit coupling has inverted the bands.", "The magnetic orders were compared without spin–orbit coupling, which is strong on Ir, and can change which is lowest.", "r²SCAN can choose the wrong magnetic order, or give one to a crystal that really has none."], "caution": "Some of these results are doubtful; see the notes after them.", "structure": {"cell": {"a": 6.183, "b": 7.213, "c": 6.373, "beta": 109.15}, "sites": [["Lu", "2a", 0, 0, 0], ["Lu", "2e", 0.0655, 0.25, 0.5127], ["Lu", "2e", 0.5134, 0.25, 0.0568], ["Ir", "2d", 0.5, 0, 0.5], ["O", "2e", 0.146, 0.25, 0.872], ["O", "2e", 0.4047, 0.25, 0.3895], ["O", "2e", 0.8931, 0.25, 0.16], ["O", "4f", 0.1861, 0.539, 0.4603], ["O", "4f", 0.4164, 0.5346, 0.1698]], "relaxed_in": "r²SCAN", "starting_structure": "a guess, made by putting other elements into another crystal's structure, and relaxing or resizing it with learned potentials"}, "values": {"band_gap_eV": 1.81, "gap_type": "indirect", "least_direct_gap_eV": 1.84, "band_gap_with_spin_orbit_eV": null, "sizes_of_the_largest_moments_within_atomic_spheres_μB": {"Ir": 0.88, "O": 0.2}}, "ground_state": {"method": "r²SCAN", "program": "The DFT code, and the DFT code for spin–orbit coupling, in r²SCAN's locally collinear form", "energy_above_hull_meV_per_atom": 33, "band_gap_eV": 0.53, "band_gap_with_spin_orbit_eV": 0.6, "magnetic_order": "antiferromagnetic"}, "notes_on_the_results": {"notes": ["HSE06 can hold up moments and open a false gap in a compound of a 4d or 5d metal that is really a metal, as many ruthenates and molybdates are.", "The remaining notes are on the crystal's structure and ground state.", "The crystal's relaxation began in space group Cmcm with 22 atoms in the primitive cell, and didn't keep that symmetry.", "Against the structure on which the magnetic orders were first compared, the lowest one's relaxation strains the crystal by up to 1.9% and shifts atoms by up to 0.16 Å.", "By the formula's charges, its Ir has four 5d electrons, and in an octahedron spin–orbit coupling usually leaves such an ion with no moment (J = 0). So the real crystal may well have no moments on Ir, and no order of them. In our tests K₂OsBr₆ and Ba₂YIrO₆ kept their moments even with the coupling, though both are really non-magnetic (Warzanowski et al., doi:10.1103/PhysRevB.108.125120, 2023; and Hammerath et al., arXiv:1707.06027, 2017).", "The two runs' gaps are 0.60 eV with the coupling and 0.55 eV without it. The gap with the coupling is given as it stands, so its difference from the ground state's own gap includes the change of PAW data. The spins' common axis was held where it started, and another may be lower in energy.", "With spin–orbit coupling, Ir's spin density can point many ways within each atom, and r²SCAN has no unique form for that. The run with it takes the locally collinear form, which follows the spin's direction at each point. The gap and Ir's spin can depend strongly on that choice, and on the code. The projected form, which is the DFT code's default and takes only the spin along one axis, tends to give narrower gaps, and the multicollinear form wider ones. None is known to be the most accurate."]}, "run_times": {"this_property": ["HSE06 single point with band energies (44 atoms, 18 k-points, bands at 11 k-points, spin-polarised): 3.0 min on 32 vCPUs (AMD EPYC)."]}}